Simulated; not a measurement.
{"formula": "CaPdO3", "space_group": "P6_322", "property": "band gap", "method": {"name": "HSE06, without phonons or spin–orbit coupling, but for the values that name the coupling", "program": "dft", "known_error": "We have no test on such crystals, and in our tests on nine compounds of Pd, Pt or Ir without moments, none an oxide, fluoride or chloride, HSE06 missed the measured gap by 0.3 eV on average, either way."}, "notes": ["If this gap lies between the filled and the empty d levels of Pd, excitations within that shell can absorb light far below it.", "HSE06's band edges were sought on its k-mesh, at points where the ground state's bands lie at or near their edges, and where its own levels pointed to a narrower gap. So a place that symmetry doesn't fix is usually taken from those bands, and is only rough.", "Coordinates of k are in the reciprocal axes of the conventional cell."], "structure": {"cell": {"a": 5.423, "c": 5.312}, "sites": [["Ca", "2c", "1/3", "2/3", 0.25], ["Pd", "2b", 0, 0, 0.25], ["O", "6g", 0.7214, 0, 0]], "relaxed_in": "r²SCAN", "starting_structure": "a calculated one from the Alexandria database"}, "values": {"band_gap_eV": 3.43, "gap_type": "indirect", "valence_top_at": "M", "conduction_bottom_at": "near k = (0.34, 0.31, 0.27)", "least_direct_gap_eV": 3.56, "least_direct_gap_at": "M", "band_gap_with_spin_orbit_eV": 3.4}, "ground_state": {"method": "r²SCAN", "program": "dft", "energy_above_hull_meV_per_atom": 52, "band_gap_eV": 1.99, "magnetic_order": "none"}, "notes_on_the_results": {"notes": ["The gap with spin–orbit coupling is HSE06's, less the 0.03 eV that the coupling takes from the gap in r²SCAN on this structure.", "The remaining notes are on the crystal's structure and ground state.", "The crystal lies 52 meV per atom above another structure of this formula, one built by analogy with a form of CaRhO₃, in space group P2_1/m."]}, "run_times": {"this_property": ["HSE06 single point with band energies (10 atoms, 5×5×5 k-mesh, bands at 8 k-points): 30 s on 16 vCPUs (AMD EPYC).", "r²SCAN+SOC single point with band energies (10 atoms, 5×5×5 k-mesh, with a search for the band edges over many further k-points): 15 s on 16 vCPUs (AMD EPYC).", "Together these used 12 vCPU-minutes.", "Of these, the runs added for a study of the band edges with spin–orbit coupling (methods run: r²SCAN+SOC) used 4.0 vCPU-minutes.", "A calculation may also rest on runs that weren't added for it."]}}